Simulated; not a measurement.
{"formula": "C20H14S2", "space_group": "P2_1/c", "property": "Bader charges", "method": {"name": "r²SCAN+rVV10, with Bader's analysis of the density", "program": "our DFT code", "known_error": "In our tests on over 100 crystals, our DFT code's and VASP's mean charges of an element differed by 0.01 e in the median, and by about 0.3 e at most, in perchlorates, where our DFT code's match a calculation with all the electrons."}, "notes": ["Sites are numbered by element in the order of the structure's list, and are given only where an element's atoms differ by 0.05 e or more.", "A Bader charge is not an oxidation state: in a salt it's usually smaller, and in an alloy it also counts how the atoms share the space.", "Our own script averages the atoms' charges, and gives any maximum of the density on a bond between two like atoms of a non-metal or metalloid to those atoms."], "caution": "The crystal's structure or ground state is in some doubt; see the notes after the results.", "values": {"mean_charges_e": {"C": -0.05, "H": 0.06, "S": 0.13}, "charges_of_unlike_sites_e": {"C1": -0.02, "C2": -0.04, "C3": -0.03, "C4": -0.01, "C5": -0.01, "C6": 0.0, "C7": -0.23, "C8": 0.01, "C9": -0.22, "C10": 0.01, "H1": 0.08, "H2": 0.06, "H3": 0.09, "H4": 0.07, "H5": 0.04, "H6": 0.03, "H7": 0.03}, "mean_basin_volumes_Å3": {"C": 10.2, "H": 6.4, "S": 28.0}}, "structure": {"cell": {"a": 14.052, "b": 7.265, "c": 6.941, "beta": 99.25}, "sites": [["C", "4e", 0.0426, 0.0428, 0.1939], ["C", "4e", 0.0551, 0.5796, 0.3704], ["C", "4e", 0.0869, 0.0859, 0.3859], ["C", "4e", 0.0995, 0.5393, 0.5601], ["C", "4e", 0.1832, 0.0493, 0.4464], ["C", "4e", 0.1989, 0.576, 0.6244], ["C", "4e", 0.2387, 0.5325, 0.8119], ["C", "4e", 0.2409, 0.0852, 0.632], ["C", "4e", 0.3347, 0.0369, 0.6426], ["C", "4e", 0.4133, 0.0577, 0.8117], ["H", "4e", 0.0443, 0.1492, 0.4851], ["H", "4e", 0.0973, 0.6417, 0.2695], ["H", "4e", 0.2126, 0.1463, 0.7534], ["H", "4e", 0.2413, 0.637, 0.5233], ["H", "4e", 0.3831, 0.1025, 0.9393], ["H", "4e", 0.4517, 0.5718, 0.3467], ["H", "4e", 0.4666, 0.1597, 0.7831], ["S", "4e", 0.3587, 0.5592, 0.9229]], "relaxed_in": "r²SCAN+rVV10", "starting_structure": "a measured one from the Crystallography Open Database"}, "ground_state": {"method": "r²SCAN+rVV10", "program": "our DFT code", "energy_above_hull_meV_per_atom": 134, "magnetic_order": "none"}, "notes_on_the_results": {"notes": ["The remaining notes are on the crystal's structure and ground state.", "In our tests on crystals of molecules, so narrow a gap in r²SCAN+rVV10 was typically 25 to 40% narrower than HSE06's, which may itself be too narrow."]}, "run_times": {"this_property": ["Our DFT code, r²SCAN+rVV10 single point with Bader charges (72 atoms, 60 k-points): 43 s on 16 vCPUs (Intel Xeon)."]}}